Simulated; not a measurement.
{"formula": "W2N", "space_group": "P6_3/mmc", "property": "Raman spectrum", "method": {"name": "harmonic modes at Γ, from force constants by perturbation theory in r²SCAN", "program": "The DFT code, with our own scripts for the modes and their symmetries", "known_error": "In our tests on 8 metals, half of 23 measured Raman lines were met within 2.1%, but three were 13 to 15% off."}, "notes": ["The lines' areas aren't calculated.", "The k-points can move a metal's low modes far: in our tests a denser mesh raised one by half in one metal, and made a large imaginary one real in another.", "The values leave out spin–orbit coupling."], "caution": "Some of these results are doubtful; see the notes after them.", "structure": {"cell": {"a": 2.85, "c": 10.33}, "sites": [["W", "4f", "1/3", "2/3", 0.6118], ["N", "2c", "1/3", "2/3", 0.25]], "relaxed_in": "r²SCAN", "starting_structure": "a calculated one from the Alexandria database"}, "values": {"lines_allowed_by_symmetry": 4, "strongest_line_cm-1": null, "strongest_line_percent_of_area": null, "strongest_line_efficiency_1e-9_per_cm_per_sr": null, "total_efficiency_1e-9_per_cm_per_sr": null, "lines": [{"frequency_cm-1": 41, "symmetry": "E2g", "kinetic_energy_and_motion": "W 97%"}, {"frequency_cm-1": 108, "symmetry": "E1g", "kinetic_energy_and_motion": "W 100%"}, {"frequency_cm-1": 258, "symmetry": "A1g", "kinetic_energy_and_motion": "W 100%"}, {"frequency_cm-1": 494, "symmetry": "E2g", "kinetic_energy_and_motion": "N 97%; stretches W–N"}], "optical_modes_by_where_symmetry_allows_them": {"Raman": "A1g + E1g + 2E2g", "infrared": "A2u + E1u", "neither Raman nor infrared": "2B1g + B2u + E2u"}}, "ground_state": {"method": "r²SCAN", "program": "dft", "energy_above_hull_meV_per_atom": 72, "magnetic_order": "none"}, "notes_on_the_results": {"notes": ["In r²SCAN the crystal has no gap, so any laser would be in resonance.", "A separate calculation of its harmonic spectrum, by frozen waves, found no imaginary mode at its own wavevectors."]}, "run_times": {"this_property": ["r²SCAN DFPT Γ-point phonons with their ground state (6 atoms, 1,445 k-points): 2.4 min on 16 vCPUs (AMD EPYC)."]}}